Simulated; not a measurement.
{"series": "Guests put into the same voids of amorphous Ta₅₀N₃₂O₁₈, in which only the guest changes", "guest": "Ag", "host": "amorphous Ta₅₀N₃₂O₁₈", "what": "One extra Ag atom, put in turn into each cell's roomiest void and the roomiest that lies 4.5 Å or more from that, and the lowest way that was found out of the place in which it comes to rest. That can be the site of a host atom, which it has pushed away. These are single hops, often uphill or with neighbours moving too, and not a path across the film.", "method": "Plane-wave PAW DFT in our DFT code, in neutral cells at the host's own lattice, with a Gaussian smearing of 0.1 eV and no vibrational terms. r²SCAN relaxed the atoms to about 0.025 eV/Å, and ran climbing-image elastic bands to 0.06, at the one k-point (¼, ¼, ¼) and without the program's default test that a top has only one unstable direction. Its energies are single points with a search for lower electronic states, on a shifted 2×2×2 mesh, with a smooth cutoff centred on 540 eV, and are extrapolated to no smearing. PBEsol and RPBE have the same structures, scaled to the host's volume in that functional, with no relaxation or search of their own, so a very low barrier can come out negative. They start from r²SCAN's state, or for a foreign guest from V to Ni afresh, with a moment on it.", "search": "The learned potential PET-MAD-S 1.6 let the guest fall, up to six times, to any lower state that it found within 2 Å or behind a barrier under 0.3 eV. It then pulled it in up to 16 directions until it rested in a well 2 Å or more away, and relaxed up to six of those paths. r²SCAN ran up to four of the lowest. From r²SCAN's start, another learned potential then made bands to up to 32 points around the guest, and r²SCAN ran up to three of the lowest. Where r²SCAN met a lower start, both searches proposed again from there, for up to six rounds in all. r²SCAN's lowest band from the last start that moves the guest 1.8 Å or more is given, with any that ends in a well preferred. In 3 of the voids a like guest's result pointed to a much lower path or site, so its path, or its whole structure with this guest in its place, was tried too, with more rounds from any lower start. ", "definitions": "The solution energy is the cell's with the guest, less the host's and that of an atom of the guest's element. Where the host relaxed to a lower state once the guest was taken out, that state is the reference (host_settled_by_eV). The barrier is the path's top over its start, and the top over the element is the sum of those two. Any settling of the glass along the path counts in its top and end. An element's reference is its crystal, relaxed in each functional: face-centred cubic Ag. A rate is (kT/h) exp(−barrier/kT), with that prefactor assumed, for a guest that is already at the start. It ignores the hop back, and so is no rate of diffusion. Neighbours lie within 0.45 Å of the sum of the two covalent radii. Charges and volumes are Bader's, and are null where the program warned of unstable basins at or beside the guest, and for Be, whose charges proved erratic. Moments are Hirshfeld's, and in a host that is otherwise no magnet a small one on the cell alone may be an artefact. atoms_near lists those within 3.6 Å of the guest, by their x, y and z from it in Å. band is at the one k-point, and gives each image's distance of the guest from its start in Å, and its energy in eV. Of the other bands, an unfinished one was usually stopped as too high, so its top is no saddle, and one to no well ends under 0.05 eV below its top. band's_warnings are the program's own codes. estimated_change_at_a_relaxed_volume_eV comes from the pressures and the bulk modulus, and isn't included in any value.", "lab_check": "This missed its check. It rests on three loose measurements of Cu's activation energy, with a mark of 25% on average. The last probably includes the energy of solution, and our mean top over the element is 58% under it. We found no value that we could use for amorphous Ta–N, Ta–Si–N, Ti–Si–N, W–N or a carbide. In 32 scored cases in metallic glasses the same barrier was on average 53% off, and too low in all. So these single hops' barriers and rates shouldn't be taken for those of long-range diffusion. No solution energy was checked.", "known_errors": "Sites differ, so in nitrides and carbides a case's mean solution energy has a standard error of about 0.24 eV (34% of its typical size), and its mean barrier one of 0.23 eV (18%). In other hosts those are 0.16 eV (26%) and 0.18 eV (16%). A missed path leaves a barrier too high, and a missed site leaves a solution energy too high and usually its barrier too low. A settling of the glass that no run exposed counts as binding, and leaves a solution energy too low. The later rounds of the search lowered the first round's top by over 0.1 eV in 161 of 791 voids. In 5% of hops the motion across the top is chiefly the host's, so the barrier of the guest's own step may differ. In 15 cases, a search twice as hard from another seed moved 90 solution energies by a mean of 0.24 eV (31% of their mean size): 22 down and 14 up by over 0.1 eV, and at worst by 2.0. It moved 88 barriers by a mean of 0.29 eV (22% of their mean size): 22 down and 24 up by over 0.1 eV, and at worst by 2.5. It moved those 15 cases' mean barriers by a mean of 0.16 eV (12% of their mean size). Going from the one k-point to the mesh moved 1309 barriers of voids and vacancies by a mean of 0.05 eV (5% of their mean size), and a 3×3×3 mesh then moved 16 voids' barriers by a mean of 0.02 eV (1% of their mean size). VASP's r²SCAN, on the same structures, differed from 23 barriers by a mean of 0.005 eV (0.5% of their mean size). The test of a top's order left 13 voids' barriers unchanged, 12 of them in metallic glasses. Three more, in trial cells of nitrides, gave no comparison, as the repeat found a lower start. No larger cell was tried.", "the_host": {"cells": "3 periodic cells with no surface, chosen from four or five for a low energy and no strong Bragg peak, though so small a cell can be partly ordered or demixed. Learned potentials quenched them from the melt (NEP89, under 1 GPa, at about 100 and 600 K/ps; PET-MAD-S 1.6 at about 300 K/ps), with springs to keep hot anions from pairing. The learned PET-MAD-S 1.6 annealed each briefly and kept whichever of 410 or more local disturbances, swaps of unlike atoms among them, lowered it, and r²SCAN relaxed it to about zero stress. Such a glass can still settle further, and a deposited film can be more porous, less pure or crystalline.", "atoms_in_a_cell": {"N": 36, "O": 20, "Ta": 56}, "in_r²SCAN_without_spin": {"density_g_cm3": 13.16, "one_cell's_rough_bulk_modulus_GPa": 230, "states_at_the_Fermi_level_per_eV_and_atom": 0.28, "mean_Bader_charges_e": {"N": -1.71, "O": -1.29, "Ta": 1.56}}}, "over_the_voids": {"solution_energy_eV": {"count": 6, "mean": {"PBEsol": 1.78, "RPBE": 2.13}, "r²SCAN's_range": [1.06, 2.27], "r²SCAN's_standard_error": 0.17, "methods'_agreement_beyond_0.05_eV": {"on_each_member's_sign": {"agree": 6, "disagree": 0}, "on_each_pair's_order": {"agree": 8, "disagree": 2, "too_close_to_tell": 5}}}, "barrier_eV": {"count": 6, "mean": {"r²SCAN": 1.05, "PBEsol": 0.93, "RPBE": 0.99}, "r²SCAN's_range": [1.58], "r²SCAN's_standard_error": 0.18, "methods'_agreement_beyond_0.05_eV": {"on_each_member's_sign": {"agree": 6, "disagree": 0}, "on_each_pair's_order": {"agree": 13, "disagree": 1, "too_close_to_tell": 1}}}, "top_over_the_element_eV": {"count": 6, "mean": {"r²SCAN": 2.88, "PBEsol": 2.7, "RPBE": 3.13}, "r²SCAN's_range": [3.86], "r²SCAN's_standard_error": 0.22, "methods'_agreement_beyond_0.05_eV": {"on_each_member's_sign": {"agree": 6, "disagree": 0}, "on_each_pair's_order": {"agree": 12, "disagree": 1, "too_close_to_tell": 2}}}}, "voids": [{"cell": 1, "doubts": ["Some of these results are doubtful; see the notes after them."], "solution_energy_eV": {"r²SCAN": 1.97, "PBEsol": 1.75, "RPBE": 2.03}, "barrier_eV": {"r²SCAN": 0.56, "PBEsol": 0.48}, "top_over_the_element_eV": {"r²SCAN": 2.53, "PBEsol": 2.22, "RPBE": 2.58}, "end_over_start_eV": {"r²SCAN": -0.73, "PBEsol": -0.87, "RPBE": -0.63}, "barrier_in_VASP_on_the_same_structures_eV": {"r²SCAN": 0.55}, "log10_of_the_hop's_rate_per_s": {"100 °C": {"r²SCAN": 5.3, "PBEsol": 6.4, "RPBE": 5.5, "spread": 1.1}, "400 °C": {"r²SCAN": 9.0, "PBEsol": 9.6, "RPBE": 9.1, "spread": 0.6}}, "in_r²SCAN": {"start's_distance_from_the_void_Å": 0.1, "at_the_start": {"neighbours": {"O": {"count": 3, "shortest_Å": 2.29, "mean_Å": 2.4}, "Ta": {"count": 8, "shortest_Å": 2.71, "mean_Å": 2.97}}, "charge_e": -0.08, "volume_Å³": 15.9, "moment_μB": 0.0}, "host_atoms_displaced_over_1_Å_at_the_start": {}, "rise_in_the_cell's_pressure_on_insertion_GPa": 1.76, "estimated_change_at_a_relaxed_volume_eV": {"solution_energy": -0.06, "barrier": 0.01}, "at_the_top": {"neighbours": {"N": {"count": 1, "shortest_Å": 2.56, "mean_Å": 2.56}, "O": {"count": 2, "shortest_Å": 2.29, "mean_Å": 2.32}, "Ta": {"count": 9, "shortest_Å": 2.69, "mean_Å": 3.03}}, "charge_e": -0.18, "volume_Å³": 16.5, "moment_μB": 0.0, "cell's_moment_μB": 0.4, "atoms_near": "O -1.07 -0.33 1.99; O 0.18 2.25 0.67; N -2.29 -1.13 -0.18; Ta 0.80 0.29 -2.55; O 1.02 -1.95 1.67; Ta -0.69 -2.13 -1.65; N -1.24 -0.38 -2.52; Ta 2.28 -1.73 -0.08; Ta -0.51 2.48 -1.38; O 1.57 1.95 -1.51; Ta -1.32 -2.28 1.30; Ta 2.54 1.50 0.28; O 1.34 0.70 2.61; N 2.55 -0.55 -1.81; Ta -2.96 0.38 -1.38; O 3.16 -0.21 0.96; Ta -0.19 2.04 2.65; N -0.36 -3.47 0.03; Ta -3.16 -0.02 1.54"}, "moving_most_across_the_top": "N, 2.8 Å from the guest", "at_the_end": {"neighbours": {"N": {"count": 1, "shortest_Å": 2.45, "mean_Å": 2.45}, "Ta": {"count": 8, "shortest_Å": 2.75, "mean_Å": 2.9}}, "charge_e": -0.61, "volume_Å³": 19.8, "moment_μB": 0.0}, "jump_Å": 2.15, "neighbours_left_behind": 7, "other_atoms_that_moved_over_1_Å": ["N 1.7", "N 1.3", "Ta 1.3"], "band": [[0.0, 0.0], [0.2, 0.27], [0.3, 0.64], [0.3, 0.35], [0.5, 0.43], [0.5, 0.39], [0.6, 0.33], [0.6, 0.32], [0.7, 0.22], [1.2, 0.02], [2.1, -0.67]], "other_bands'_tops_eV": ["1.78 (unfinished)", "2.20 (unfinished)", "2.96 (unfinished)"], "moved_with_spin": false, "rise_in_the_cell's_pressure_from_start_to_top_GPa": -0.18}, "notes_on_the_results": {"doubts": ["The motion across the top is chiefly that of other atoms, so the barrier of the hopping atom's own step may differ."]}}, {"cell": 1, "doubts": ["Some of these results are doubtful; see the notes after them."], "solution_energy_eV": {"r²SCAN": 2.01, "PBEsol": 1.99, "RPBE": 2.33}, "barrier_eV": {"r²SCAN": 1.09, "PBEsol": 0.95, "RPBE": 1.05}, "top_over_the_element_eV": {"r²SCAN": 3.1, "PBEsol": 2.94, "RPBE": 3.38}, "end_over_start_eV": {"r²SCAN": -0.23, "PBEsol": -0.29, "RPBE": -0.15}, "log10_of_the_hop's_rate_per_s": {"100 °C": {"r²SCAN": -1.8, "PBEsol": 0.0, "RPBE": -1.3, "spread": 1.8}, "400 °C": {"r²SCAN": 5.0, "PBEsol": 6.0, "RPBE": 5.3, "spread": 1.0}}, "host_settled_by_eV": {"r²SCAN": 0.59}, "in_r²SCAN": {"start's_distance_from_the_void_Å": 1.7, "at_the_start": {"neighbours": {"O": {"count": 3, "shortest_Å": 2.14, "mean_Å": 2.25}, "Ta": {"count": 5, "shortest_Å": 2.76, "mean_Å": 3.12}}, "charge_e": 0.53, "volume_Å³": 16.8, "moment_μB": 0.0}, "host_atoms_displaced_over_1_Å_at_the_start": {"N": 1, "O": 1}, "rise_in_the_cell's_pressure_on_insertion_GPa": 1.44, "estimated_change_at_a_relaxed_volume_eV": {"solution_energy": -0.05, "barrier": -0.06}, "at_the_top": {"neighbours": {"N": {"count": 1, "shortest_Å": 2.38, "mean_Å": 2.38}, "O": {"count": 3, "shortest_Å": 2.02, "mean_Å": 2.11}, "Ta": {"count": 6, "shortest_Å": 2.56, "mean_Å": 3.22}}, "charge_e": 0.66, "volume_Å³": 17.0, "moment_μB": 0.0, "atoms_near": "O -0.44 1.89 -0.56; O 1.46 -1.00 -1.09; O 0.15 0.48 2.17; N -1.07 -2.03 0.63; Ta 0.86 -2.41 0.17; O -2.41 0.60 0.96; Ta -2.80 -1.23 0.08; N 2.20 -1.89 1.47; O -1.46 0.29 -3.01; Ta -1.91 2.69 0.64; Ta -1.47 0.13 3.03; Ta 0.71 3.31 0.38; O 1.15 1.98 -2.61; O -0.36 -2.99 -1.79; Ta -0.81 2.38 -2.53"}, "moving_most_across_the_top": "the guest", "at_the_end": {"neighbours": {"N": {"count": 1, "shortest_Å": 2.61, "mean_Å": 2.61}, "O": {"count": 3, "shortest_Å": 2.18, "mean_Å": 2.31}, "Ta": {"count": 6, "shortest_Å": 2.75, "mean_Å": 3.15}}, "charge_e": 0.54, "volume_Å³": 15.7, "moment_μB": 0.0}, "jump_Å": 3.12, "neighbours_left_behind": 5, "other_atoms_that_moved_over_1_Å": [], "band": [[0.0, 0.0], [0.5, 0.23], [1.1, 0.82], [1.7, 1.09], [2.3, 0.76], [2.8, 0.05], [3.1, -0.22]], "other_bands'_tops_eV": ["1.09", "1.09"], "moved_with_spin": false, "rise_in_the_cell's_pressure_from_start_to_top_GPa": 0.73}, "notes_on_the_results": {"doubts": ["The host settled by 0.6 eV around this guest, so its cell is no longer quite the one that other guests met."]}}, {"cell": 2, "barrier_eV": {"PBEsol": 0.77, "RPBE": 0.75}, "end_over_start_eV": {"PBEsol": -0.21, "RPBE": -0.08}, "log10_of_the_hop's_rate_per_s": {"100 °C": {"r²SCAN": -0.1, "PBEsol": 2.4, "RPBE": 2.8, "spread": 2.9}, "400 °C": {"r²SCAN": 5.9, "PBEsol": 7.3, "RPBE": 7.5, "spread": 1.6}}, "in_r²SCAN": {"start's_distance_from_the_void_Å": 0.2, "at_the_start": {"neighbours": {"O": {"count": 3, "shortest_Å": 2.32, "mean_Å": 2.38}, "Ta": {"count": 6, "shortest_Å": 3.16, "mean_Å": 3.3}}, "charge_e": 0.69, "volume_Å³": 16.2, "moment_μB": 0.0}, "host_atoms_displaced_over_1_Å_at_the_start": {}, "rise_in_the_cell's_pressure_on_insertion_GPa": -0.13, "estimated_change_at_a_relaxed_volume_eV": {"solution_energy": 0.0, "barrier": -0.01}, "at_the_top": {"neighbours": {"O": {"count": 3, "shortest_Å": 2.13, "mean_Å": 2.25}, "Ta": {"count": 5, "shortest_Å": 2.81, "mean_Å": 3.09}}, "charge_e": 0.52, "volume_Å³": 18.7, "moment_μB": 0.0}, "moving_most_across_the_top": "the guest", "at_the_end": {"neighbours": {"N": {"count": 1, "shortest_Å": 2.31, "mean_Å": 2.31}, "O": {"count": 1, "shortest_Å": 2.56, "mean_Å": 2.56}, "Ta": {"count": 6, "shortest_Å": 2.62, "mean_Å": 2.97}}, "charge_e": -0.03, "volume_Å³": 18.8, "moment_μB": 0.0}, "jump_Å": 3.0, "neighbours_left_behind": 6, "other_atoms_that_moved_over_1_Å": [], "band": [[0.0, 0.0], [0.1, 0.17], [0.1, 0.14], [0.2, 0.21], [0.5, 0.16], [1.1, 0.56], [1.8, 0.94], [2.5, 0.49], [3.0, 0.22]], "other_bands'_tops_eV": ["0.94", "2.50 (unfinished)", "2.50 (unfinished)"], "moved_with_spin": false, "rise_in_the_cell's_pressure_from_start_to_top_GPa": 0.89}}, {"cell": 2, "log10_of_the_hop's_rate_per_s": {"100 °C": {"r²SCAN": 5.4, "PBEsol": 7.3, "RPBE": 7.6, "spread": 2.2}, "400 °C": {"r²SCAN": 9.0, "PBEsol": 10.0, "RPBE": 10.2, "spread": 1.2}}, "in_r²SCAN": {"start's_distance_from_the_void_Å": 5.1, "at_the_start": {"neighbours": {"O": {"count": 4, "shortest_Å": 2.31, "mean_Å": 2.38}, "Ta": {"count": 6, "shortest_Å": 2.96, "mean_Å": 3.34}}, "charge_e": 0.66, "volume_Å³": 16.9, "moment_μB": 0.0}, "host_atoms_displaced_over_1_Å_at_the_start": {}, "rise_in_the_cell's_pressure_on_insertion_GPa": 0.39, "estimated_change_at_a_relaxed_volume_eV": {"solution_energy": 0.0, "barrier": -0.04}, "at_the_top": {"neighbours": {"O": {"count": 3, "shortest_Å": 2.18, "mean_Å": 2.29}, "Ta": {"count": 5, "shortest_Å": 2.6, "mean_Å": 3.07}}, "charge_e": 0.3, "volume_Å³": 19.6, "moment_μB": 0.0, "atoms_near": "O -2.00 0.84 0.16; O 0.84 1.35 -1.69; O 1.81 -1.14 -1.00; Ta 1.53 -1.72 1.22; O -0.50 -1.68 2.04; N 0.10 2.53 0.92; Ta -1.77 0.12 2.17; O -1.18 -0.47 -2.99; Ta 1.53 2.86 -0.44; Ta 2.06 0.08 -2.58; Ta -1.80 2.84 0.04; N 0.79 -3.40 0.53; O -0.20 0.59 3.48; O -3.16 -1.22 -1.13; O -3.12 -1.18 1.30; O 3.30 -0.56 1.31"}, "moving_most_across_the_top": "the guest", "at_the_end": {"neighbours": {"N": {"count": 1, "shortest_Å": 2.26, "mean_Å": 2.26}, "O": {"count": 2, "shortest_Å": 2.51, "mean_Å": 2.52}, "Ta": {"count": 5, "shortest_Å": 2.59, "mean_Å": 2.88}}, "charge_e": 0.04, "volume_Å³": 18.8, "moment_μB": 0.0}, "jump_Å": 2.48, "neighbours_left_behind": 7, "other_atoms_that_moved_over_1_Å": [], "band": [[0.0, 0.0], [0.4, 0.15], [0.9, 0.46], [1.4, 0.57], [1.9, 0.49], [2.3, 0.41], [2.5, 0.32]], "other_bands'_tops_eV": ["0.57", "0.96 (unfinished)", "2.65 (unfinished)"], "moved_with_spin": false, "rise_in_the_cell's_pressure_from_start_to_top_GPa": 0.99}}, {"cell": 3, "barrier_eV": {"r²SCAN": 1.53, "PBEsol": 1.41, "RPBE": 1.71}, "end_over_start_eV": {"r²SCAN": 0.98, "PBEsol": 0.77, "RPBE": 1.04}, "log10_of_the_hop's_rate_per_s": {"100 °C": {"r²SCAN": -7.8, "PBEsol": -6.1, "RPBE": -10.2, "spread": 4.1}, "400 °C": {"r²SCAN": 1.7, "PBEsol": 2.6, "RPBE": 0.3, "spread": 2.3}}, "host_settled_by_eV": {"r²SCAN": 0.21}, "in_r²SCAN": {"start's_distance_from_the_void_Å": 1.9, "at_the_start": {"neighbours": {"O": {"count": 1, "shortest_Å": 2.42, "mean_Å": 2.42}, "Ta": {"count": 5, "shortest_Å": 2.82, "mean_Å": 3.22}}, "charge_e": 0.07, "volume_Å³": 23.4, "moment_μB": 0.0}, "host_atoms_displaced_over_1_Å_at_the_start": {"O": 1, "Ta": 1}, "rise_in_the_cell's_pressure_on_insertion_GPa": -0.02, "estimated_change_at_a_relaxed_volume_eV": {"solution_energy": 0.0, "barrier": -0.03}, "at_the_top": {"neighbours": {"N": {"count": 2, "shortest_Å": 2.29, "mean_Å": 2.31}, "O": {"count": 1, "shortest_Å": 2.09, "mean_Å": 2.09}, "Ta": {"count": 7, "shortest_Å": 2.68, "mean_Å": 3.17}}, "charge_e": 0.41, "volume_Å³": 19.5, "moment_μB": 0.0}, "moving_most_across_the_top": "the guest", "at_the_end": {"neighbours": {"N": {"count": 1, "shortest_Å": 2.44, "mean_Å": 2.44}, "O": {"count": 1, "shortest_Å": 2.24, "mean_Å": 2.24}, "Ta": {"count": 9, "shortest_Å": 2.76, "mean_Å": 2.98}}, "charge_e": -0.12, "volume_Å³": 17.1, "moment_μB": 0.0}, "jump_Å": 3.33, "neighbours_left_behind": 4, "other_atoms_that_moved_over_1_Å": ["Ta 2.3"], "band": [[0.0, 0.0], [0.1, 0.04], [0.1, 0.44], [0.1, 1.3], [0.1, 1.03], [0.1, 0.7], [0.5, 0.74], [1.3, 1.33], [2.1, 1.6], [2.8, 1.37], [3.3, 1.09]], "other_bands'_tops_eV": ["4.06"], "proposed_paths_that_gave_no_band": 2, "moved_with_spin": false, "rise_in_the_cell's_pressure_from_start_to_top_GPa": 0.74}}, {"cell": 3, "solution_energy_eV": {"r²SCAN": 2.27, "PBEsol": 2.06, "RPBE": 2.41}, "barrier_eV": {"r²SCAN": 1.58, "PBEsol": 1.53, "RPBE": 1.51}, "top_over_the_element_eV": {"r²SCAN": 3.86, "PBEsol": 3.58, "RPBE": 3.91}, "end_over_start_eV": {"r²SCAN": 0.64, "PBEsol": 0.71, "RPBE": 0.59}, "log10_of_the_hop's_rate_per_s": {"100 °C": {"r²SCAN": -8.5, "PBEsol": -7.7, "RPBE": -7.4, "spread": 1.1}, "400 °C": {"r²SCAN": 1.3, "PBEsol": 1.7, "RPBE": 1.9, "spread": 0.6}}, "in_r²SCAN": {"start's_distance_from_the_void_Å": 0.6, "at_the_start": {"neighbours": {"N": {"count": 1, "shortest_Å": 2.17, "mean_Å": 2.17}, "O": {"count": 1, "shortest_Å": 2.34, "mean_Å": 2.34}, "Ta": {"count": 8, "shortest_Å": 2.62, "mean_Å": 2.94}}, "charge_e": -0.42, "volume_Å³": 17.7, "moment_μB": 0.0}, "host_atoms_displaced_over_1_Å_at_the_start": {"N": 1, "O": 1}, "rise_in_the_cell's_pressure_on_insertion_GPa": 2.0, "estimated_change_at_a_relaxed_volume_eV": {"solution_energy": -0.07, "barrier": -0.02}, "at_the_top": {"neighbours": {"N": {"count": 2, "shortest_Å": 2.21, "mean_Å": 2.25}, "O": {"count": 2, "shortest_Å": 2.07, "mean_Å": 2.28}, "Ta": {"count": 7, "shortest_Å": 2.66, "mean_Å": 3.03}}, "charge_e": 0.36, "volume_Å³": 15.7, "moment_μB": 0.0}, "moving_most_across_the_top": "the guest", "at_the_end": {"neighbours": {"N": {"count": 1, "shortest_Å": 2.39, "mean_Å": 2.39}, "O": {"count": 2, "shortest_Å": 2.35, "mean_Å": 2.41}, "Ta": {"count": 7, "shortest_Å": 2.62, "mean_Å": 2.89}}, "charge_e": -0.05, "volume_Å³": 16.7, "moment_μB": 0.0}, "jump_Å": 4.33, "neighbours_left_behind": 9, "other_atoms_that_moved_over_1_Å": ["Ta 2.2"], "band": [[0.0, 0.0], [0.0, 0.0], [0.2, 0.27], [1.5, 1.6], [2.9, 0.3], [3.9, -0.07], [3.6, 1.32], [3.6, 0.27], [3.6, -0.13], [3.9, 0.42], [4.3, 0.6]], "band's_warnings": ["neb_end_point"], "other_bands'_tops_eV": ["1.71", "2.18 (unfinished)", "2.62 (unfinished)", "3.05 (unfinished)"], "proposed_paths_that_gave_no_band": 1, "moved_with_spin": false, "rise_in_the_cell's_pressure_from_start_to_top_GPa": 0.22}}], "run_times": ["a search for paths on the learned potential PET-MAD-S 1.6 (113 atoms): 4,935 s on 16 vCPUs (AMD EPYC).", "r²SCAN relaxations and elastic bands in our DFT code, for a guest in a void, 17 runs (113 atoms): 20 to 153 s each on one H100.", "searches for saddles and their ends with a learned potential, and not DFT, 11 runs (113 atoms): 10 to 105 s each on one shared H100.", "r²SCAN relaxations and elastic bands in our DFT code, for a guest in a void, 8 runs (113 atoms): 1,481 to 3,398 s each on 16 vCPUs (AMD EPYC 9755, Intel Xeon, Intel Xeon 6975P-C).", "searches for lower electronic states, and single points in r²SCAN, PBEsol and RPBE, in our DFT code, 9 runs (112 to 113 atoms): 41 to 181 s each on one H100.", "a search for paths on the learned potential PET-MAD-S 1.6, 5 runs (113 atoms): 1,362 to 2,498 s each on 4 vCPUs (AMD EPYC).", "r²SCAN relaxation of an element's crystal in our DFT code (1 atoms): 15 s on 8 vCPUs (AMD EPYC).", "PBEsol relaxation of an element's crystal in our DFT code (1 atoms): 15 s on 8 vCPUs (AMD EPYC).", "RPBE relaxation of an element's crystal in our DFT code (1 atoms): 14 s on 8 vCPUs (AMD EPYC).", "searches for lower electronic states, and single points in r²SCAN, PBEsol and RPBE, in our DFT code, 2 runs (112 atoms): 53 to 59 s each on one H200."]}